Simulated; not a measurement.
{"material": "amorphous Ta₆₉Te₃₁ oxide", "family": "optical oxide films and glasses", "design": {"base": "Ta", "second": "Te", "second_percent": 31, "third": null, "third_percent": 0, "fourth": null, "fourth_percent": 0}, "nominal_atomic_percent": {"O": 70.1, "Ta": 20.63, "Te": 9.27}, "method": "One cell of this glass, which learned potentials quenched from the melt and DFT then relaxed. One cell's values scatter about the glass's. Springs kept the hot anions from pairing. So fast a quench leaves more disorder than a real glass has, and the composition may really crystallise or unmix. VASP then calculated the cells in r²SCAN+rVV10 at one k-point, without spin. A cell counts as relaxed if no force is over 0.15 eV/Å. A learned potential proposes how the ions follow a strain or a field, and directions in which it slides are pinned. That can leave one cell's modulus a fifth too high. The moduli are Voigt's averages, an upper bound. Neighbours are counted within 1.32 times the cation's usual distance to its three nearest anions, and their means are over the cations. The mean bond length averages each kind of bond's median. The formation energy is from the elements' crystals and molecules, whose runs had their own cutoff and k-meshes, with no correction. The electrons' responses are plain r²SCAN's. The spectrum is of independent electrons on a finer mesh, with the empty bands raised by HSE06's shift. Tauc's line is fitted where α is 30,000 to 200,000 per cm, and no gap is given where it ends well below the cells' lowest transitions. The index is at 633 nm, from ε∞ in a finite field, with that spectrum's dispersion.", "check_against_measurements": {"summary": "Against measurements on dense films and bulk glasses of oxides and oxynitrides, this method's mean error, and its root-mean-square error in a change, were: density 1% low and 5% (45 cases); Young's modulus 18% low and 21% (29 cases); index 1% high and 3% (34 cases); dielectric constant κ 3% low and 37% (76 cases); Tauc gap 13% low and 23% (31 cases, and 1 with no value). Over amorphous materials of all sorts, they were 1% high and 2% for 50 bond lengths, and 1% high and 13% for 53 coordination numbers. No formation energy or thermal conductivity was compared.", "properties": {"density": {"bar": "met", "least_change_taken_as_resolved": "12%"}, "Young's modulus": {"bar": "missed, with an error in a change of 21% (23% among films), against a bar of 11% and 64% for predicting no change", "least_change_taken_as_resolved": "26%"}, "refractive index": {"bar": "missed, with an error in a change of 4.1% among films, against a bar of 3.5% and 19% for predicting no change", "least_change_taken_as_resolved": "7%"}, "dielectric constant κ": {"bar": "missed, with an error in a change of 37% (45% among films), against a bar of 15% and 90% for predicting no change", "least_change_taken_as_resolved": "57%"}, "Tauc gap": {"bar": "missed, with an error in a change of 23%, against a bar of 9% and 39% for predicting no change", "least_change_taken_as_resolved": "26%"}, "mean bond length": {"bar": "missed, with an error in a change of 2.7% among films, against a bar of 2% and 22% for predicting no change", "least_change_taken_as_resolved": "4%"}, "mean coordination number": {"bar": "missed, with an error in a change of 13% (15% among films), against a bar of 10% and 69% for predicting no change", "least_change_taken_as_resolved": "17%"}}}, "atoms_in_the_cell": {"O": 68, "Ta": 20, "Te": 9}, "density_g_per_cm3": 6.827, "youngs_modulus_gpa": 78.822, "mean_coordination": 5.241, "mean_bond_length_angstrom": 1.961, "formation_energy_ev_per_atom": -2.497, "bulk_modulus_gpa": 61.237, "shear_modulus_gpa": 30.659, "failures": [], "structure_from_the_learned_potential": {"cubic_cell_side_angstrom": 11.255, "positions_angstrom": {"O": [[10.503, 6.219, 10.282], [11.07, 5.114, 4.958], [5.527, 5.101, 2.674], [8.848, 10.92, 8.548], [11.184, 2.228, 1.54], [6.12, 2.525, 5.607], [1.713, 6.966, 1.945], [8.038, 0.873, 3.661], [5.195, 1.706, 1.211], [5.996, 8.429, 10.747], [1.765, 11.151, 5.287], [2.102, 0.717, 2.52], [6.231, 0.9, 7.888], [5.913, 10.338, 2.813], [9.63, 3.493, 10.924], [9.669, 10.081, 10.822], [7.327, 6.148, 8.47], [2.878, 5.49, 8.31], [5.266, 4.61, 9.571], [0.613, 10.37, 7.609], [8.216, 2.044, 1.215], [8.18, 1.063, 6.015], [1.616, 7.834, 10.551], [3.519, 8.734, 3.513], [9.94, 10.054, 3.28], [1.124, 2.726, 4.222], [8.18, 8.254, 1.439], [3.673, 8.741, 0.881], [3.592, 2.918, 3.434], [5.306, 5.697, 6.837], [6.06, 10.998, 0.284], [1.306, 7.207, 6.288], [4.23, 0.592, 4.638], [4.642, 7.606, 8.708], [8.798, 9.896, 5.941], [2.728, 0.915, 11.232], [10.848, 5.037, 1.606], [5.967, 10.822, 5.837], [8.135, 4.778, 1.847], [2.908, 4.935, 5.905], [11.229, 0.925, 10.416], [9.533, 3.106, 3.541], [6.04, 8.178, 4.818], [2.596, 3.249, 9.18], [10.657, 7.897, 1.156], [3.03, 2.192, 6.05], [9.703, 2.045, 8.64], [3.969, 10.167, 10.061], [6.47, 2.573, 3.063], [4.616, 3.09, 7.54], [7.44, 4.635, 4.554], [10.881, 8.009, 8.427], [9.109, 3.326, 6.004], [0.711, 3.332, 6.932], [3.698, 9.25, 5.992], [10.625, 1.157, 5.203], [6.762, 9.192, 7.789], [1.613, 5.074, 10.951], [3.851, 6.469, 10.892], [9.507, 4.707, 8.443], [8.066, 10.646, 1.511], [3.905, 3.855, 0.662], [2.397, 8.899, 8.494], [0.297, 10.475, 1.258], [5.767, 7.715, 2.138], [8.421, 7.978, 9.618], [3.556, 0.284, 7.578], [9.633, 6.712, 6.761]], "Ta": [[9.768, 9.501, 1.388], [6.546, 9.143, 1.253], [9.485, 6.671, 8.761], [5.047, 9.582, 4.517], [3.517, 8.253, 10.224], [1.021, 0.845, 0.895], [6.94, 0.921, 1.919], [4.912, 1.292, 6.419], [10.889, 3.214, 5.288], [9.372, 11.161, 4.706], [3.357, 4.691, 10.329], [0.491, 6.401, 0.596], [9.672, 3.528, 1.624], [7.517, 10.903, 7.171], [4.855, 3.348, 2.256], [7.81, 2.679, 4.758], [2.612, 3.594, 7.282], [2.417, 10.293, 6.85], [2.455, 1.349, 4.215], [6.573, 7.853, 9.012]], "Te": [[3.64, 7.364, 2.22], [4.536, 0.631, 10.609], [6.148, 4.377, 7.93], [9.307, 0.668, 10.107], [0.62, 9.327, 9.271], [10.942, 6.956, 5.417], [10.661, 3.526, 9.323], [7.236, 5.856, 3.13], [3.494, 6.544, 6.81]]}}, "structure_relaxed_by_dft": {"cubic_cell_side_angstrom": 11.251, "positions_angstrom": {"O": [[10.516, 6.179, 10.253], [11.077, 5.12, 4.938], [5.539, 5.098, 2.635], [8.848, 10.927, 8.565], [11.196, 2.251, 1.512], [6.113, 2.534, 5.608], [1.697, 7.007, 1.931], [8.044, 0.859, 3.669], [5.193, 1.693, 1.201], [6.027, 8.394, 10.769], [1.751, 11.173, 5.28], [2.127, 0.739, 2.494], [6.238, 0.928, 7.897], [5.924, 10.365, 2.837], [9.614, 3.488, 10.9], [9.659, 10.123, 10.833], [7.321, 6.131, 8.47], [2.869, 5.501, 8.313], [5.275, 4.618, 9.571], [0.587, 10.353, 7.607], [8.242, 2.03, 1.245], [8.176, 1.061, 6.018], [1.616, 7.807, 10.522], [3.499, 8.814, 3.487], [9.918, 10.01, 3.311], [1.116, 2.731, 4.197], [8.172, 8.239, 1.488], [3.659, 8.728, 0.876], [3.596, 2.93, 3.447], [5.312, 5.662, 6.835], [6.06, 10.98, 0.301], [1.314, 7.217, 6.235], [4.241, 0.596, 4.636], [4.642, 7.577, 8.697], [8.786, 9.883, 5.982], [2.746, 0.865, 11.195], [10.822, 5.044, 1.61], [5.955, 10.837, 5.861], [8.113, 4.768, 1.821], [2.924, 4.947, 5.925], [11.234, 0.924, 10.405], [9.528, 3.103, 3.534], [6.024, 8.209, 4.832], [2.594, 3.254, 9.178], [10.639, 7.908, 1.081], [3.043, 2.206, 6.028], [9.741, 2.039, 8.631], [4.021, 10.141, 10.042], [6.462, 2.55, 3.068], [4.617, 3.086, 7.554], [7.426, 4.621, 4.536], [10.915, 7.959, 8.39], [9.103, 3.336, 6.0], [0.713, 3.33, 6.918], [3.684, 9.265, 6.005], [10.622, 1.17, 5.206], [6.721, 9.228, 7.848], [1.619, 5.074, 10.961], [3.861, 6.468, 10.9], [9.479, 4.671, 8.426], [8.067, 10.633, 1.511], [3.897, 3.829, 0.645], [2.385, 8.911, 8.495], [0.268, 10.506, 1.3], [5.721, 7.736, 2.177], [8.447, 7.977, 9.587], [3.537, 0.302, 7.589], [9.649, 6.667, 6.734]], "Ta": [[9.767, 9.512, 1.4], [6.548, 9.132, 1.277], [9.489, 6.642, 8.731], [5.024, 9.614, 4.527], [3.501, 8.236, 10.214], [1.035, 0.851, 0.882], [6.929, 0.904, 1.932], [4.902, 1.299, 6.423], [10.876, 3.213, 5.279], [9.373, 11.144, 4.737], [3.356, 4.694, 10.318], [0.479, 6.388, 0.594], [9.659, 3.504, 1.614], [7.506, 10.897, 7.195], [4.851, 3.339, 2.245], [7.805, 2.657, 4.759], [2.616, 3.595, 7.28], [2.395, 10.308, 6.847], [2.458, 1.371, 4.202], [6.583, 7.841, 9.036]], "Te": [[3.612, 7.399, 2.251], [4.547, 0.609, 10.591], [6.152, 4.359, 7.942], [9.314, 0.696, 10.098], [0.6, 9.299, 9.249], [10.945, 6.954, 5.392], [10.659, 3.536, 9.319], [7.237, 5.824, 3.116], [3.536, 6.537, 6.824]]}}, "run_times": ["melt and quench on the learned potential PET-MAD-S 1.6 (with VASP's single points, to correct its pressure), 6 runs (97 atoms): 7,000 to 22,588 s each on 4 vCPUs (AMD EPYC).", "r²SCAN+rVV10 relaxation in VASP, 6 runs (97 atoms): 528 to 1,998 s each on 16 vCPUs (AMD EPYC).", "r²SCAN response to a field in VASP, 4 runs (97 atoms): 1,382 to 2,610 s each on 16 vCPUs (AMD EPYC, Intel Xeon).", "r²SCAN response to a field in VASP (again, by damped steps, as the Born charges had missed their sum rule), 2 runs (97 atoms): 1,806 to 1,958 s each on 16 vCPUs (Intel Xeon).", "r²SCAN+rVV10 force constants in VASP, 4 runs (97 atoms): 518 to 1,129 s each on 16 vCPUs (AMD EPYC, Intel Xeon).", "r²SCAN+rVV10 elastic constants in VASP, 6 runs (97 atoms): 889 to 2,196 s each on 16 vCPUs (AMD EPYC, Intel Xeon).", "HSE06 levels in VASP, 4 runs (97 atoms): 217 to 368 s each on 16 vCPUs (AMD EPYC).", "r²SCAN optical spectrum in VASP, 4 runs (97 atoms): 460 to 951 s each on 16 vCPUs (AMD EPYC, Intel Xeon)."]}